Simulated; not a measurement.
{"film": "amorphous In–Ga–Zn oxide (In:Ga:Zn = 1:2:1)", "defect": "an oxygen vacancy", "method": "Plane-wave PAW DFT in VASP 6.6.1, with the potentials In_d, Ga_d_GW, Zn, O and H, at 450 eV, in a periodic amorphous cell of about 72 metal atoms, made self-consistent at the one k-point (¼, ¼, ¼). Each run begins with a rough one in PBEsol, which in a charged cell gives a BRMIX warning, as it starts from neutral atoms. Every run is a single point at a structure that r²SCAN relaxed in our DFT code, in a cell that a learned potential had quenched. A defect's structure is a minimum from a search about one site. It needn't be the lowest there, nor its charge the stable one. The cell has one defect for about 100 O, and a uniform background cancels any charge. Its O are matched to the perfect film's by the least movement, which also names any vacant site, and a distance from the defect is from the nearest of that site and its H. The O K edge is the absorption of X-rays by one O's 1s electron, in the dipole approximation, as the mean of three polarisations. The cell is made self-consistent, without spin, with a whole 1s electron or half of one taken from that O and from the cell, in the meta-GGA r²SCAN or LAK. With that density held, the empty levels are found at four special k-points. A line's energy is its level, plus the cost in total energy of the whole hole in the same functional, plus one constant for each method, which puts crystalline ZnO's highest peak at 537.6 eV, the median of seven published spectra, which span 1.1 eV. Lines are Gaussians, 1 eV wide at half height, and there are no vibrations or excitations of a second electron. Everything is for 528 to 548 eV. The edge is where the cross-section first reaches 0.25 Mb, the mean energy is weighted by it, and a peak is a maximum that stands out by 3% of the highest. An initial-state shift is the depth of r²SCAN's 1s level with no hole, less the mean in the perfect cell. For that, the levels of the half of the atoms that lie furthest from the defect are aligned with the perfect cell's. The O is the hydroxyl's, or at a vacancy the one within 4 Å whose level the vacancy changes most, up or down. It's compared with the O at the same site of the perfect film. A film's spectrum would be the mean over all its O. In, Ga and Zn count as bonded to O within 2.65, 2.35 and 2.5 Å, and to H within 2.45, 2.2 and 2.25, and H to O within 1.3.", "film's_making": "The film is modelled by 8 cubic, periodic and stoichiometric cells of 171 atoms, with no surface and no hydrogen of their own. A learned potential cooled each from a melt, at 10 K/ps from 1,900 to 700 K, at no pressure. r²SCAN relaxed the cells to zero pressure, though a cube keeps a shear stress of about 1 GPa, and aged them: it put a vacancy (neutral, and +2) or a proton at each O, or a hydride beside each metal atom, relaxed, undid that and relaxed again, and kept any form that was over 0.04 eV lower with no O–O or metal–metal bond. A wider search can still find lower ones. A sputtered or ALD film isn't made so, and its structure may differ.", "known_errors": "At three sites in r²SCAN with a whole hole, a 3×3×3 mesh in place of the four k-points changed the cross-section by 1% on average, and moved the edge and peaks by at most 0.1 eV, though a faint peak can come or go. No larger cell was tried, and no second code has repeated a spectrum.", "lab_check": "Six measured peaks of crystalline β-Ga₂O₃, In₂O₃ and Mg(OH)₂ were compared with our nearest ones. On the scale that we had fixed beforehand, from the highest peaks of ZnO and MgO, r²SCAN's with a whole hole were 1.0 eV off on average, or 30% of the peaks' spacing, which misses our bar of 15%. That matched different peaks of MgO, so after seeing the spectra we set the scale here on ZnO alone. On it the miss is 0.5 eV (15%) with a whole hole in either functional, which is no fresh test. Half a hole does as well on the oxides, but gives no separate first peak in the hydroxide. The heights weren't checked, and we found no measured spectrum of a film like these or of a defect.", "series": "O K edges: oxygen vacancies in amorphous In–Ga–Zn oxide (In:Ga:Zn = 1:2:1)", "cell": {"name": "cell 2, site 98", "atoms_with_no_defect": "In18 Ga36 Zn18 O99", "side_Å": 12.88, "film's_density_g/cm³": 5.66}, "charge": "0", "metals_about_the_vacant_site_in_the_perfect_film": "InGa2", "atoms_within_4_Å_of_the_defect_or_described_below,_by_their_numbers_in_this_cell,_xyz_in_Å": "the vacant site: 0.00 0.00 0.00; Ga 20: -1.27 -0.61 -0.26; In 15: 1.32 -1.13 -0.07; O 95: 0.98 1.81 -1.13; O 82: -2.57 0.74 0.08; Ga 49: 0.81 2.70 0.50; O 144: -1.76 -1.02 -2.03; O 163: -1.69 -2.31 0.60; O 145: -0.66 -0.82 2.74; O 87: 1.21 1.79 2.05; O 106: 0.87 -2.42 -1.89; O 150: 2.66 -0.68 1.70; O 111: 1.08 -2.84 1.25; Zn 67: -0.05 1.88 -2.73; Ga 44: -0.25 -1.51 -2.99; O 99: -0.96 3.17 0.63; Zn 69: -2.16 2.55 -0.80; Ga 41: -0.51 -2.61 2.20; O 81: 0.36 0.13 -3.69; O 153: 3.32 -1.63 -0.57; Ga 40: 2.83 0.90 2.48; O 158: -1.99 1.97 -2.85", "about_this_form": ["The perfect film here is a lower form of the cell, to which the search for this defect led."], "O": "atom 106", "is": "the most changed O within 4 Å", "neighbours_(and_how_many_O_each_metal_has)": "Ga at 1.81 Å (4 O), Zn at 1.95 Å (4 O), In at 2.28 Å (4 O)", "from_the_defect_Å": 3.19, "in_the_perfect_film": "Ga at 1.83 Å (4 O), Zn at 1.99 Å (4 O), In at 2.13 Å (5 O)", "moved_from_there_Å": 0.16, "initial-state_shift_in_r²SCAN_eV": -0.77, "of_which_the_change_from_the_perfect_film_eV": -0.48, "absorption_in_the_perfect_film": {"cross-section_in_Mb_at_every_0.5_eV_from_528_eV": {"r²SCAN, whole hole": "0.00 0.00 0.00 0.00 0.00 0.01 0.04 0.12 0.31 0.57 0.75 0.78 0.71 0.67 0.68 0.76 0.83 0.92 1.10 1.21 1.11 0.91 0.77 0.62 0.50 0.41 0.35 0.33 0.30 0.26 0.28 0.26 0.23 0.22 0.26 0.30 0.34 0.35 0.36 0.37 0.36", "r²SCAN, half a hole": "0.00 0.00 0.00 0.00 0.01 0.02 0.07 0.17 0.33 0.49 0.61 0.66 0.67 0.64 0.66 0.72 0.77 0.94 1.18 1.40 1.41 1.28 1.13 0.98 0.80 0.62 0.52 0.45 0.39 0.38 0.35 0.28 0.26 0.29 0.33 0.37 0.39 0.39 0.40 0.40 0.39", "LAK, whole hole": "0.00 0.00 0.00 0.00 0.00 0.01 0.05 0.14 0.34 0.58 0.72 0.73 0.67 0.67 0.69 0.75 0.83 0.93 1.11 1.18 1.06 0.88 0.74 0.59 0.47 0.38 0.32 0.30 0.28 0.26 0.27 0.26 0.23 0.22 0.25 0.29 0.33 0.35 0.35 0.37 0.37"}, "peaks_in_eV_(and_Mb)": {"r²SCAN, whole hole": "533.3 (0.79), 537.5 (1.21)", "r²SCAN, half a hole": "537.7 (1.43)", "LAK, whole hole": "533.2 (0.75), 537.4 (1.18)"}, "edge_eV": {"r²SCAN, whole hole": 531.88, "r²SCAN, half a hole": 531.77, "LAK, whole hole": 531.8}, "mean_energy_eV": {"r²SCAN, whole hole": 538.31, "r²SCAN, half a hole": 538.69, "LAK, whole hole": 538.27}}, "absorption_with_the_defect": {"cross-section_in_Mb_at_every_0.5_eV_from_528_eV": {"r²SCAN, whole hole": "0.00 0.00 0.00 0.00 0.01 0.05 0.13 0.28 0.48 0.63 0.65 0.65 0.68 0.71 0.71 0.79 0.87 1.00 1.09 1.02 0.89 0.75 0.61 0.52 0.45 0.39 0.34 0.31 0.29 0.29 0.31 0.32 0.35 0.38 0.40 0.42 0.41 0.37 0.33 0.31 0.33", "r²SCAN, half a hole": "0.00 0.00 0.00 0.02 0.04 0.09 0.17 0.31 0.45 0.52 0.58 0.64 0.70 0.71 0.71 0.74 0.86 1.09 1.25 1.32 1.23 1.02 0.86 0.75 0.63 0.53 0.46 0.40 0.38 0.37 0.37 0.39 0.41 0.46 0.49 0.48 0.46 0.41 0.37 0.36 0.37", "LAK, whole hole": "0.00 0.00 0.00 0.00 0.02 0.06 0.15 0.31 0.50 0.62 0.62 0.62 0.67 0.68 0.68 0.77 0.86 0.98 1.08 1.00 0.88 0.75 0.58 0.48 0.42 0.36 0.31 0.28 0.27 0.28 0.30 0.32 0.34 0.37 0.39 0.41 0.40 0.37 0.33 0.31 0.33"}, "peaks_in_eV_(and_Mb)": {"r²SCAN, whole hole": "537.0 (1.09), 545.5 (0.42)", "r²SCAN, half a hole": "537.5 (1.32), 545.2 (0.49)", "LAK, whole hole": "537.0 (1.08), 545.6 (0.41)"}, "edge_eV": {"r²SCAN, whole hole": 531.42, "r²SCAN, half a hole": 531.3, "LAK, whole hole": 531.34}, "mean_energy_eV": {"r²SCAN, whole hole": 538.34, "r²SCAN, half a hole": 538.62, "LAK, whole hole": 538.31}}, "change_from_the_perfect_film_eV": {"edge": {"r²SCAN, whole hole": -0.46, "r²SCAN, half a hole": -0.47, "LAK, whole hole": -0.46}, "mean energy": {"r²SCAN, whole hole": 0.04, "r²SCAN, half a hole": -0.07, "LAK, whole hole": 0.04}}, "run_times": ["r²SCAN ground state, with core levels and field gradients, in VASP, 2 runs (170 to 171 atoms): 732 to 1,595 s each on 16 vCPUs (AMD EPYC, Intel Xeon).", "r²SCAN single point with a core hole, and its absorption at that density, in VASP, 2 runs (170 to 171 atoms): 2,203 to 2,694 s each on 16 vCPUs (AMD EPYC).", "r²SCAN single point with half a core hole, and its absorption at that density, in VASP, 2 runs (170 to 171 atoms): 2,324 to 3,330 s each on 16 vCPUs (Intel Xeon).", "LAK single point with a core hole, and its absorption at that density, in VASP, 2 runs (170 to 171 atoms): 1,677 to 2,429 s each on 16 vCPUs (AMD EPYC).", "LAK ground state, with core levels and field gradients, in VASP, 2 runs (170 to 171 atoms): 806 to 1,106 s each on 16 vCPUs (AMD EPYC)."]}